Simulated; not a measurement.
{"formula": "LiTaO3", "space_group": "R3c", "property": "a dopant's or impurity's charge states, levels and formation energy", "of": {"defect": "interstitial Au"}, "series": ["Guests between the atoms in LiTaO3 (R3c)", "Au between the atoms in different crystals"], "results": {"r²SCAN": {"method": {"name": "r²SCAN supercell at one k-point, searched from several starting structures in PBEsol, corrected for its size, and set against HSE06's band edges, with the energies of the states that are stable or nearly so from a larger supercell of 190 atoms", "program": "VASP 6.6.1 for the supercells and the alignment of the band edges, and our DFT code for the host's permittivities, gap in HSE06 and competing phases, with our own scripts for the search, the relaxations and the size correction", "known_error": "As it's run here, against 10 measured levels of interstitials (all in Si or Ge), this method was 0.08 eV off on average, or 7% of the gap (18% at worst), where guessing mid-gap is 27% off. Any that it didn't find in the gap (2) count as at its edge. That passed our mark. As it's run here, against 33 measured levels of 4d and 5d metals on a site (21 in Si or Ge), this method was 0.18 eV off on average, or 14% of the gap (35% at worst), and mostly too high, where guessing mid-gap is 26% off. Any that it didn't find in the gap (5) count as at its edge. That passed our mark. The tests of the method as it's run here weren't blind: the calculation, and our rules for which values count, were refined after results on those cases had been seen, though nothing was fitted to them. Formation energies were checked only for 8 interstitial 3d metals in Si, and were 0.43 eV (16%) from measured ones on average, and mostly too low.", "formation_energies": "They are VASP's, all lowered by 0.05 eV, which is our DFT code's difference from it on single points at a charge of +1, each with its own elements. That is because VASP's PAW files here are lighter. At a charge of +5 the shifted energy still lies about 0.14 eV above our DFT code's."}, "values": {"host_band_gap_in_HSE06_eV": 5.44, "stable_charges": [5, 4, 3, 1, 0], "further_charges_may_be_stable": true, "transition_levels": [{"charges": "+5/+4", "above_valence_band_eV": 1.72, "below_conduction_band_eV": 3.71}, {"charges": "+4/+3", "above_valence_band_eV": 1.84, "below_conduction_band_eV": 3.59}, {"charges": "+3/+1", "above_valence_band_eV": 2.26, "below_conduction_band_eV": 3.18}, {"charges": "+1/0", "above_valence_band_eV": null, "below_conduction_band_eV": null}], "formation_energy_with_fermi_level_at_valence_band_top_eV": {"+5": -7.08, "+4": -5.35, "+3": -3.51, "+2": -1.19, "+1": 1.02, "0": null}, "formation_energy_with_fermi_level_in_mid_gap_eV": 3.73, "growth_for_these_energies": {"favours_the_defect": "most", "chemical_potentials_from_elements_at_0_K_eV": {"Au": 0.0}, "in_equilibrium_with": ["elemental Au"]}, "unpaired_electrons": {"+5": 0, "+4": 1, "+3": null, "+1": 0, "0": 1}, "capture_of_a_carrier": {"charge_before": 3, "captures": "electron", "zero_phonon_line_eV": 3.12, "relaxation_energy_eV": 1.41, "mean_phonon_energy_meV": 60, "huang_rhys_factor": null, "classical_barrier_to_nonradiative_capture_eV": 0.52, "emission_peak_if_radiative_eV": 1.71, "emission_width_at_300_K_eV": 0.76}}, "bader_charges": {"method": "Bader's partition of r²SCAN's density in our DFT code, on VASP's structures and spins, in units of e. They are usually much smaller than formal charges.", "by_the_cell's_charge": {"+5": {"guest": 1.7, "nearest_neighbours": [{"element": "O", "count": 6, "mean_charge": -1.11, "in_the_perfect_crystal": -1.32}]}, "+4": {"guest": 1.44, "nearest_neighbours": [{"element": "O", "count": 6, "mean_charge": -1.16, "in_the_perfect_crystal": -1.32}]}, "+3": {"guest": 1.2, "nearest_neighbours": [{"element": "O", "count": 5, "mean_charge": -1.19, "in_the_perfect_crystal": -1.32}]}, "+1": {"guest": 0.53, "nearest_neighbours": [{"element": "O", "count": 3, "mean_charge": -1.24, "in_the_perfect_crystal": -1.32}]}}}, "second_code": {"method": "Our DFT code repeated the stable states in r²SCAN as single points on VASP's structures and spins, with its own PAW files and its own energies of the elements. It then searched each for a lower electronic state, with the spin free and the atoms held. The structures, the band edges, any change in a larger supercell and any hydrogen-like estimate are taken from the first calculation, so those aren't checked. For a localised carrier only the closed shell at its structure was repeated, since its energy is taken from that.", "levels_above_valence_band": {"(+5/+4)": {"VASP_eV": 1.72, "dft_eV": 1.78, "difference_as_percent_of_the_gap": 1.1}, "(+4/+3)": {"VASP_eV": 1.84, "dft_eV": 1.86, "difference_as_percent_of_the_gap": 0.3}, "(+3/+1)": {"VASP_eV": 2.26, "dft_eV": 2.29, "difference_as_percent_of_the_gap": 0.6}}, "formation_energy_from_the_elements_in_mid_gap": {"VASP_eV": 3.79, "dft_eV": 3.73, "difference_as_percent": -1.4}, "search_by_charge": {"+5": "It found no state more than 0.05 eV lower.", "+4": "It found no state more than 0.05 eV lower.", "+3": "It found no state more than 0.05 eV lower.", "+1": "It found no state more than 0.05 eV lower."}}, "g0w0": {"method": "Our DFT code ran G₀W₀ from r²SCAN, without spin–orbit coupling, on the host's own cell, with a k-mesh of 3×3×3, and on the defect's closed shells, with the supercell's 80 sites and one k-point. A closed shell's quasiparticle gives the level with the atoms held, and our own code corrects that for the cell's size, taking its charge as a point. VASP's energy of the relaxation that follows is added where an electron leaves, and subtracted where one arrives. A level that takes several electrons at once is the mean of its steps. These levels weren't converged in the cell's size or checked against measurements, and a d or f level can depend strongly on the functional from which G₀W₀ starts.", "host's_gap_eV": 5.8, "levels": {"(+5/+4)": {"r²SCAN's_level_as_percent_of_HSE06's_gap": 32, "no_value_in_G₀W₀": "A run gave no result."}, "(+4/+3)": {"r²SCAN's_level_as_percent_of_HSE06's_gap": 34, "G₀W₀'s_level_above_its_valence_band_eV": 1.71, "as_percent_of_its_gap": 30, "steps": [{"from_charge": 3, "to_charge": 4, "G₀W₀'s_level_with_the_atoms_held_eV": 0.64, "r²SCAN's_relaxation_energy_eV": 1.03, "change_in_a_larger_supercell_eV": 0.04}]}, "(+3/+1)": {"r²SCAN's_level_as_percent_of_HSE06's_gap": 42, "G₀W₀'s_level_above_its_valence_band_eV": 2.21, "as_percent_of_its_gap": 38, "steps": [{"from_charge": 3, "to_charge": 2, "G₀W₀'s_level_with_the_atoms_held_eV": 3.61, "r²SCAN's_relaxation_energy_eV": 1.41, "change_in_a_larger_supercell_eV": 0.03}, {"from_charge": 1, "to_charge": 2, "G₀W₀'s_level_with_the_atoms_held_eV": 1.23, "r²SCAN's_relaxation_energy_eV": 1.05, "change_in_a_larger_supercell_eV": -0.1}]}}}}, "HSE06": {"method": {"name": "HSE06 supercell at one k-point, with the atoms relaxed from where r²SCAN left them after a search in PBEsol, and corrected for its size, with r²SCAN's changes of energy in a larger supercell of 190 atoms", "program": "Our DFT code, after the semilocal runs in VASP 6.6.1, with our own scripts for the search, the relaxations and the size correction", "known_error": "As it's run here, against 9 measured levels of interstitials (all in Si or Ge), this method was 0.13 eV off on average, or 12% of the gap (28% at worst), where guessing mid-gap is 26% off. Any that it didn't find in the gap (2) count as at its edge. That missed our pass mark, since it lacked over a fifth of the levels. It gave no value for 1 more. As it's run here, against 33 measured levels of 4d and 5d metals on a site (21 in Si or Ge), this method was 0.12 eV off on average, or 10% of the gap (32% at worst), and mostly too high, where guessing mid-gap is 26% off. Any that it didn't find in the gap (6) count as at its edge. That passed our mark. The tests of the method as it's run here weren't blind: the calculation, and our rules for which values count, were refined after results on those cases had been seen, though nothing was fitted to them."}, "values": {"host_band_gap_eV": 5.43, "stable_charges": [5, 3, 1, 0], "further_charges_may_be_stable": true, "transition_levels": [{"charges": "+5/+3", "above_valence_band_eV": 1.69, "below_conduction_band_eV": 3.73}, {"charges": "+3/+1", "above_valence_band_eV": 2.24, "below_conduction_band_eV": 3.18}, {"charges": "+1/0", "above_valence_band_eV": 5.09, "below_conduction_band_eV": 0.34, "doubt": "One of its states may have a widely spread carrier, so it is less sure"}]}}, "DD-RSH-CAM": {"method": {"name": "DD-RSH-CAM supercell at one k-point, with the atoms relaxed from where r²SCAN left them after a search in PBEsol, and corrected for its size, with r²SCAN's changes of energy in a larger supercell of 190 atoms", "program": "Our DFT code, after the semilocal runs in VASP 6.6.1, with our own scripts for the search, the relaxations and the size correction", "known_error": "As it's run here, against 9 measured levels of interstitials (all in Si or Ge), this method was 0.23 eV off on average, or 20% of the gap (54% at worst), and mostly too high, where guessing mid-gap is 26% off. Any that it didn't find in the gap (2) count as at its edge. That missed our pass mark, since it lacked over a fifth of the levels. It gave no value for 1 more. As it's run here, against 31 measured levels of 4d and 5d metals on a site (21 in Si or Ge), this method was 0.17 eV off on average, or 13% of the gap (32% at worst), and mostly too high, where guessing mid-gap is 25% off. Any that it didn't find in the gap (6) count as at its edge. That passed our mark. It gave no value for 2 more. The tests of the method as it's run here weren't blind: the calculation, and our rules for which values count, were refined after results on those cases had been seen, though nothing was fitted to them."}, "values": {"host_band_gap_eV": 6.54, "stable_charges": [5, 3, 1, 0], "further_charges_may_be_stable": true, "transition_levels": [{"charges": "+5/+3", "above_valence_band_eV": 2.3, "below_conduction_band_eV": 4.24}, {"charges": "+3/+1", "above_valence_band_eV": 2.83, "below_conduction_band_eV": 3.71}, {"charges": "+1/0", "above_valence_band_eV": 5.88, "below_conduction_band_eV": 0.66}]}}}, "agreement": "The functionals r²SCAN, HSE06 and DD-RSH-CAM agree that this defect can turn positive (a donor level), but not on its charges: in r²SCAN it is stable at a charge of +5, +4, +3, +1 and 0; in HSE06 and DD-RSH-CAM at +5, +3, +1 and 0. A level counts here however deep it is, and needn't dope the crystal. Further charges may be stable in each. Of the levels that can be compared, (+5/+3) differs most: HSE06 and DD-RSH-CAM put it 31% and 35% of the way up their gaps, and differ by 4% of the gap. Levels that aren't settled in r²SCAN are left out of this comparison, and may differ more. These results aren't independent: the hybrids start from r²SCAN's structures and spins, or from each other's, and try no other charge, and r²SCAN takes HSE06's band edges.", "formation_energy_from_the_elements_in_mid_gap": {"about": "The guest comes from its element at 0 K, and any atom that it replaces returns to its own, so no compound limits their chemical potentials. The Fermi level is in the middle of HSE06's gap, and each method has its own lowest charge there. The elements have r²SCAN's structures and magnetic orders in each method, but for weak moments and moves worth under 0.05 eV, and any change that r²SCAN found in a larger supercell is added in each. Unless it's noted otherwise, the r²SCAN and rev-vdW-DF2 values are VASP's, shifted by our DFT code's difference from it on single points in r²SCAN. The HSE06 value comes from the same code and supercells as its levels, with no dispersion forces. The rev-vdW-DF2 value comes from single points in VASP on r²SCAN's structures and spins, at each charge within 0.5 eV of the lowest in r²SCAN. HSE06's and rev-vdW-DF2's formation energies haven't been checked against measurements.", "r²SCAN": {"program": "VASP, shifted towards our DFT code", "charge": 1, "energy_eV": 3.73}, "HSE06": {"program": "our DFT code", "charge": 1, "energy_eV": 3.72, "by_charge_with_fermi_level_at_valence_band_top_eV": {"+5": -6.87, "+3": -3.48, "+1": 1.01, "0": 6.1}}, "rev-vdW-DF2": {"program": "VASP, shifted towards our DFT code", "charge": 1, "energy_eV": 3.71}, "agreement": {"on_the_sign": "they agree", "spread_eV": 0.02, "spread_as_percent_of_the_mean_size": 1}}, "explaining_quantities": {"about": "These are for the first supercell, and the charges that came out stable, except those whose energy is only an estimate. Each functional relaxes from the last one's structure, and stops once it's predicted to gain under 8 meV more (16 in r²SCAN, after its first step), so distances may be a few hundredths of an Å off its own minimum, or still the last one's. One k-point can split bonds that should be equal, by as much as 6% for a soft centre in a narrow gap, and so a splitting of that size doesn't show a real distortion. A guest's move off its site may be false too. Orbitals are Kohn–Sham ones at the supercell's one k-point, which misses the band edges, and count from that functional's own valence-band top with no correction for the cell's charge, so they aren't transition levels. The nearest atoms needn't all be bonded.", "host_band_edges_on_r²SCAN's_structure_with_the_mean_potentials_aligned": {"r²SCAN": {"valence_band_top_eV": 0.0, "conduction_band_bottom_eV": 4.33}, "HSE06": {"valence_band_top_eV": -0.72, "conduction_band_bottom_eV": 4.71}}, "host_static_permittivity_in_r²SCAN_principal_values": [34.2, 39.5, 39.5], "r²SCAN": {"moments_and_shares": "within VASP's atomic spheres", "by_charge": {"+5": {"nearest_atoms_Å": {"O": [2.01, 2.01, 2.01, 2.03, 2.03, 2.04]}, "largest_move_of_a_host_atom_Å": 3.11, "the_cell's_moment_μB": 0, "highest_filled_orbital": {"eV": -0.06, "percent_on_the_guest": 2}, "lowest_empty_orbital": {"eV": 1.93, "percent_on_the_guest": 42}}, "+4": {"nearest_atoms_Å": {"O": [2.04, 2.04, 2.04, 2.04, 2.23, 2.25]}, "largest_move_of_a_host_atom_Å": 3.1, "the_cell's_moment_μB": 1, "moment_on_the_guest_μB": 0.37, "highest_filled_orbital": {"eV": 0.84, "percent_on_the_guest": 39}, "lowest_empty_orbital": {"eV": 1.85, "percent_on_the_guest": 43}}, "+3": {"is_settled": false, "nearest_atoms_Å": {"O": [2.04, 2.05, 2.05, 2.06, 2.42, 2.52]}, "largest_move_of_a_host_atom_Å": 3.09, "the_cell's_moment_μB": 0, "highest_filled_orbital": {"eV": 1.01, "percent_on_the_guest": 42}, "lowest_empty_orbital": {"eV": 2.43, "percent_on_the_guest": 48}}, "+1": {"nearest_atoms_Å": {"O": [2.17, 2.18, 2.18, 2.87]}, "largest_move_of_a_host_atom_Å": 3.08, "the_cell's_moment_μB": 0, "highest_filled_orbital": {"eV": 1.43, "percent_on_the_guest": 62}, "lowest_empty_orbital": {"eV": 4.27, "percent_on_the_guest": 0}}, "0": {"is_settled": false, "nearest_atoms_Å": {"O": [2.17, 2.18, 2.19, 2.87]}, "largest_move_of_a_host_atom_Å": 3.09, "percent_of_the_trapped_carrier_on_the_guest": 1}}}, "HSE06": {"moments_and_shares": "Hirshfeld's and Voronoi's, in our DFT code", "by_charge": {"+5": {"nearest_atoms_Å": {"O": [1.97, 1.97, 1.98, 2.0, 2.0, 2.01]}, "largest_move_of_a_host_atom_Å": 3.11, "the_cell's_moment_μB": 0, "highest_filled_orbital": {"eV": -0.07, "percent_on_the_guest": 1}, "lowest_empty_orbital": {"eV": 3.33, "percent_on_the_guest": 36}}, "+3": {"nearest_atoms_Å": {"O": [2.02, 2.03, 2.03, 2.04, 2.45, 2.5]}, "largest_move_of_a_host_atom_Å": 3.1, "the_cell's_moment_μB": 0, "highest_filled_orbital": {"eV": 0.96, "percent_on_the_guest": 32}, "lowest_empty_orbital": {"eV": 3.85, "percent_on_the_guest": 42}}, "+1": {"nearest_atoms_Å": {"O": [2.17, 2.18, 2.18, 2.86]}, "largest_move_of_a_host_atom_Å": 3.08, "the_cell's_moment_μB": 0, "highest_filled_orbital": {"eV": 1.47, "percent_on_the_guest": 53}, "lowest_empty_orbital": {"eV": 5.41, "percent_on_the_guest": 0}}, "0": {"nearest_atoms_Å": {"O": [2.18, 2.19, 2.19, 2.85]}, "largest_move_of_a_host_atom_Å": 3.1, "the_cell's_moment_μB": 1, "moment_on_the_guest_μB": 0.01, "highest_filled_orbital": {"eV": 4.83, "percent_on_the_guest": 0}, "lowest_empty_orbital": {"eV": 5.49, "percent_on_the_guest": 0}}}}, "DD-RSH-CAM": {"moments_and_shares": "Hirshfeld's and Voronoi's, in our DFT code", "by_charge": {"+5": {"nearest_atoms_Å": {"O": [1.96, 1.96, 1.97, 2.0, 2.0, 2.01]}, "largest_move_of_a_host_atom_Å": 3.12, "the_cell's_moment_μB": 0, "highest_filled_orbital": {"eV": -0.05, "percent_on_the_guest": 1}, "lowest_empty_orbital": {"eV": 4.61, "percent_on_the_guest": 36}}, "+3": {"nearest_atoms_Å": {"O": [2.01, 2.01, 2.02, 2.02, 2.46, 2.48]}, "largest_move_of_a_host_atom_Å": 3.11, "the_cell's_moment_μB": 0, "highest_filled_orbital": {"eV": 0.97, "percent_on_the_guest": 30}, "lowest_empty_orbital": {"eV": 5.14, "percent_on_the_guest": 42}}, "+1": {"nearest_atoms_Å": {"O": [2.18, 2.19, 2.19, 2.84]}, "largest_move_of_a_host_atom_Å": 3.08, "the_cell's_moment_μB": 0, "highest_filled_orbital": {"eV": 1.5, "percent_on_the_guest": 52}, "lowest_empty_orbital": {"eV": 6.54, "percent_on_the_guest": 0}}, "0": {"nearest_atoms_Å": {"O": [2.19, 2.2, 2.21, 2.85]}, "largest_move_of_a_host_atom_Å": 3.1, "the_cell's_moment_μB": 1, "moment_on_the_guest_μB": 0.01, "highest_filled_orbital": {"eV": 5.19, "percent_on_the_guest": 0}, "lowest_empty_orbital": {"eV": 6.64, "percent_on_the_guest": 0}}}}}, "structure": {"host": {"relaxed_in": "r²SCAN", "relaxed_by": "our DFT code", "cell": {"a": 5.137, "c": 13.801}, "sites": [["Li", "6a", 0, 0, 0], ["Ta", "6a", 0, 0, 0.2171], ["O", "18b", 0.0471, 0.3436, 0.286]], "starting_structure": "a measured one from the Crystallography Open Database"}, "defect_in_r²SCAN": {"supercell_vectors_Å": [[5.137, -8.898, 0.0], [-5.137, -8.898, 0.0], [-5.137, -2.966, -9.201]], "the_16_nearest_atoms_from_the_guest_by_charge_Å": {"+5": [["O", -0.7, -1.38, 1.28], ["O", -0.87, 1.25, 1.31], ["O", 1.52, 0.14, 1.31], ["O", 0.95, 1.55, -0.9], ["O", 0.9, -1.57, -0.91], ["O", -1.83, -0.01, -0.89], ["Ta", 0.0, 0.0, 2.92], ["Li", -2.61, -1.53, 0.43], ["Ta", -2.74, 1.54, 0.36], ["Ta", 0.06, -3.15, 0.33], ["Ta", 2.71, 1.62, 0.39], ["O", -1.53, -2.75, -0.93], ["O", -1.65, 2.7, -0.92], ["O", 3.21, 0.1, -0.92], ["Ta", -0.04, 3.02, -1.92], ["Li", 2.62, -1.52, 1.92]], "+4": [["O", -0.87, 1.25, 1.36], ["O", 0.91, -1.6, -0.86], ["O", -1.85, -0.01, -0.85], ["O", 1.53, 0.15, 1.34], ["O", 1.1, 1.72, -0.89], ["O", -0.74, -1.5, 1.5], ["Ta", 0.0, -0.01, 2.93], ["Li", -2.58, -1.51, 0.51], ["Ta", 0.03, -3.1, 0.46], ["Ta", -2.7, 1.55, 0.43], ["Ta", 2.71, 1.62, 0.46], ["O", -1.54, -2.73, -0.84], ["O", -1.62, 2.72, -0.85], ["O", 3.24, 0.1, -0.85], ["Ta", 0.0, 3.03, -1.84], ["Ta", 2.68, -1.41, -1.86]], "+3, not settled": [["O", -1.88, -0.01, -0.81], ["O", 0.91, -1.65, -0.8], ["O", -0.86, 1.22, 1.41], ["O", 1.53, 0.12, 1.37], ["O", 1.23, 1.9, -0.87], ["O", -0.77, -1.63, 1.75], ["Ta", -0.02, -0.05, 2.95], ["Li", -2.56, -1.51, 0.57], ["Ta", -0.01, -3.05, 0.61], ["Ta", -2.67, 1.55, 0.5], ["Ta", 2.71, 1.6, 0.52], ["O", -1.57, -2.72, -0.73], ["O", -1.59, 2.74, -0.77], ["O", 3.24, 0.1, -0.79], ["O", -0.58, 1.56, -3.08], ["Ta", 2.67, -1.42, -1.78]], "+1": [["O", 1.0, -1.92, -0.02], ["O", -2.18, 0.06, -0.02], ["O", 1.1, 1.88, -0.01], ["O", 1.66, -0.21, -2.33], ["O", -0.65, -1.48, 2.38], ["O", 1.62, 0.19, 2.38], ["O", -1.02, -1.36, -2.33], ["O", -0.91, 1.42, 2.37], ["O", -0.69, 1.55, -2.38], ["O", -1.57, 2.74, 0.03], ["Ta", 2.61, -1.5, -0.98], ["Ta", -2.58, -1.57, -0.99], ["O", 3.19, 0.05, 0.01], ["O", -1.57, -2.82, 0.03], ["Ta", -0.03, 3.03, -1.18], ["Ta", -2.58, 1.5, 1.37]], "0, not settled": [["O", -2.17, 0.01, 0.01], ["O", 1.14, 1.86, 0.0], ["O", 1.01, -1.94, 0.0], ["O", 1.69, -0.24, -2.3], ["O", -1.0, -1.41, -2.3], ["O", -0.88, 1.39, 2.39], ["O", -0.63, -1.52, 2.39], ["O", 1.64, 0.15, 2.39], ["O", -0.68, 1.5, -2.41], ["O", -1.6, 2.72, 0.08], ["Ta", -2.56, -1.61, -0.98], ["Ta", 2.63, -1.54, -0.96], ["Ta", -0.02, 2.96, -1.19], ["O", 3.21, 0.03, 0.03], ["Ta", -2.54, 1.51, 1.36], ["O", -1.55, -2.86, 0.06]]}}}, "notes": {"on all the methods": ["Charges from +5 to +1 were calculated, and 0 only with a trapped electron, in a supercell of 80 atoms whose images lie 10.3 Å apart. There, at one mean-value k-point, away from Γ, VASP relaxed 166 defect structures with PBEsol, and then, with r²SCAN, the best at each charge that the defect held. A relaxation stops, often at its first step in the second functional, once it is predicted to gain under 4 meV more in the first or 8 meV in the second (16 after its first step), and that gain is counted. One that runs out of steps may have up to 50 meV left. The size correction (after Kumagai and Oba) uses a static permittivity of 34 to 39 by axis. Of the structures in PBEsol, 120 began from random places, at charges of +5, +4, +3, +2 and +1, and one of these came to no usable end. An earlier best structure at each such charge was also relaxed further in PBEsol, towards a tolerance of 0.2 meV. Where PBEsol left other forms near the best there, the lowest few were relaxed in r²SCAN too. Last, four in PBEsol began from the best structure of a nearby charge. That stage, with its finds carried to nearby charges, lowered the first supercell's own state by 0.36 eV at +5, 0.51 eV at +4 and 0.55 eV at +3. Since the first supercell's size can decide between close structures, one more of them, at a charge of +1, was relaxed in r²SCAN in a larger one too. No clearly lower state came of that. Afterwards the best structure was relaxed again in r²SCAN with another net moment: 0 μB at +3. Such starting structures were picked by the spins that a hybrid or a second code had found in a first pass, by close d orbitals, or by the next charge's new spin. That gave a lower state, in the first supercell by 0.08 eV at +3 (from 2 to 0 μB).", "No charge more positive than +5 was calculated, though it may reach one, so a level may be missing, and the formation energy too high.", "Only its likeliest places and some random ones were calculated, so a lower one may have been missed.", "A guest that takes a host atom's site, and leaves that atom between the others, can count as this defect too, but the search often misses such forms. The values aren't compared with those of the two as separate defects, which may cost less.", "Only the nearest neighbours are listed, so longer bonds may be left out.", "Every value leaves out spin–orbit coupling, which in r²SCAN narrows the host's gap by 0.12 eV (3%). It is strong in the 5d shell of Au, so any level or spin that involves that shell is less sure.", "The host was relaxed with its symmetry kept. On a coarser k-mesh that both codes took, VASP's gap with the supercell's PAW files differs from our DFT code's in HSE06 by −0.098 eV (−1.8%), and in DD-RSH-CAM by −0.198 eV (−3.0%). The conduction-band bottom is set by our DFT code's gap, so depths below it from VASP's cells would change by as much against VASP's own.", "DD-RSH-CAM's share of exact exchange comes from the electronic permittivity in r²SCAN, and wasn't made self-consistent. Fitted to the screening in the random-phase approximation on r²SCAN's bands, its inverse range is 1.42 Å⁻¹.", "The search can still miss a lower structure. In 91 settled defects of a random sample, twelve further random starting structures at each charge that they held lowered the least energy at some Fermi level by over 0.1 eV in 11, in r²SCAN's first supercell. The median of those falls was 0.4 eV (17% of the gap), and the largest 1.9 eV. Counting unstable charges too, 27 of 424 states fell by over 0.1 eV. This record's search had one more round than was tested there, and how often that still misses a structure wasn't measured.", "At a charge of +5, the search's last stage replaced its earlier state, for a gain of under 0.5 eV. That earlier state could still be the lower in a larger supercell or a hybrid.", "To scale any error here, 0.1 eV is 1.8% of this crystal's gap in HSE06. The tests and other runs of ours that the methods' notes cite mostly used earlier builds of the programs."], "on r²SCAN": ["Aligned by the mean electrostatic potential, HSE06's valence-band top lies 0.72 eV below r²SCAN's, and its conduction-band bottom 0.38 eV above r²SCAN's, whose gap is 4.33 eV with the supercell's settings. Unless it is said below, a deep level stays put while those edges move, so its depth changes by that edge's shift.", "With r²SCAN, VASP also relaxed the states that are stable or nearly so in a larger supercell, of 190 atoms whose images lie 13.7 Å apart, and corrected them likewise. That changed their energies by +0.02 eV at +5, −0.06 eV at +4, −0.02 eV at +3, +0.01 eV at +2, −0.09 eV at +1 and −0.15 eV at 0 with the electron trapped. The results include those changes, while the structures and the relaxation that follows a capture are the first cell's. Any other charge takes the change of the nearest one that was repeated without a trapped carrier. Counting from the valence-band top, the first cell alone gave (+5/+4) at 1.80 eV; (+4/+3) at 1.81 eV; (+3/+2) at 2.29 eV; (+2/+1) at 2.30 eV; (+1/0) at 5.04 eV. Not all of that is settled.", "The level (+3/+1) takes more than one electron at once, but there the charge +2 lies 0.06 eV higher, so near that a negative U isn't shown. It isn't known whether the defect can turn negative.", "At a charge of +3, it has 5 O at 2.04 to 2.42 Å, and one Li atom has moved 3.1 Å away from it. At a charge of +4, with one unpaired electron and 82% of the atoms' spin on one Au and two O, it has 6 O at 2.04 to 2.25 Å, and one Li atom has moved 3.1 Å away from it. At a charge of +1, it has 3 O at 2.18 Å, and one Li atom has moved 3.1 Å away from it. At a charge of +5, it has 6 O at 2.01 to 2.04 Å, and one Li atom has moved 3.1 Å away from it. At a charge of 0 the defect has the localised electron. 46% of its orbital is on one Ta, with 31% in all on four more Ta nearby. The first Ta's 6 bonds to O, of 1.95 to 2.01 Å, lengthen by between 0.01 and 0.09 Å.", "At a charge of +3 the defect can capture an electron from the conduction-band bottom, which frees 3.12 eV. The atoms then move, by 11.5 amu^½ Å in mass-weighted distance, and give 1.41 eV to phonons, so the emission peaks at 1.71 eV. Of that relaxation, 0.41 eV is the correction for the cell's size, mostly for the ions' polarisation beyond it. The motion and its forces are only those within the cell. By the forces that set off that motion, the phonons' mean energy is 60 meV. That makes the band 0.68 eV wide at half its height in the cold, and 0.76 eV at 300 K. The two states' parabolas cross 0.52 eV up, which is the classical barrier to capture without light. Any error in HSE06's gap passes into these energies. This capture is at the level (+3/+2), 2.32 eV above the valence-band top and 3.12 eV below the conduction-band bottom. That isn't among the levels above, since the state at a charge of +2 misses being stable by 0.06 eV where it comes nearest. In that state, with one unpaired electron and 51% of the atoms' spin on one Au, it has 3 O at 2.05 to 2.22 Å, and one Li atom has moved 3.1 Å away from it. Stiff modes rule the phonons' mean energy, and far softer ones the atoms' motion, so that Huang–Rhys factor can't be trusted. This isn't the light of a transition within Au's own d or f shells, which wasn't calculated. In our tests of an earlier version of this method in GaN, emission peaks were 0.15 to 0.9 eV too low, or 4 to 26% of its gap.", "Where Au has a partly filled d or f shell, its levels are less sure, since r²SCAN misplaces such a shell. The spin isn't settled, since in the first supercell, with two unpaired electrons the charge of +3 lies only about 0.08 eV higher than with none. No run was made at a negative charge, since the search stops where PBEsol shows no level of the defect's own for more electrons, so such a state isn't ruled out. At a charge of +5 the correction for the cell's size is 2.4 eV. It takes the charge as a point, and hasn't been tested here at so high a charge, so what rests on that state is less sure than usual.", "At a charge of 0 the electron is loosely trapped. In our tests such ones came out up to 1.1 eV deeper than in HSE06, so that charge's energy and levels aren't settled.", "These numbers aren't settled, and are only for information. With the Fermi level at the valence-band top, the formation energy came out at 5.99 eV at a charge of 0. A localised carrier's energy is from an orbital of the distorted cell without it, and moves with its band edge from r²SCAN to HSE06. Counted from the valence-band top, the runs put the level (+1/0) at 4.98 eV.", "With the Fermi level less than 1.42 eV above the valence-band top its energy is below zero, so it would form until it had pushed the Fermi level back.", "The size correction reaches 2.4 eV in the first supercell, so the energy at a charge of +5 and +4 is less sure. The charge +4 is stable by only 0.06 eV, which is within this method's error, so it may not be stable at all. In such a compound of Ta, HSE06's gap may be too wide as well as too narrow, and the levels' depths err with it. The edges' error also passes into the formation energies of charged states, and of those with a shallow or localised carrier.", "The chemical potentials rest on energies at 0 K in r²SCAN, by our DFT code, of the elements, the host and any competing phases, each relaxed within its symmetry and searched for lower magnetic states in small cells. Those phases were picked from lists of known and predicted crystals by earlier calculations and learned potentials' estimates, so one may have been missed. Unmeasured cells that seem to be only the host with a little of the guest weren't counted.", "At a charge of +5, +4, +3, +1 and 0 it has in effect taken one Li's site in the first supercell, so the atom without a site is the host's."], "on HSE06": ["Our DFT code then relaxed the perfect cell and eight of the defect's structures in HSE06, on the same lattice. The perfect cell's atoms moved by up to 0.02 Å, which gained 0.08 eV, and the defect's structures were given the same moves beforehand. The valence-band top and the gap of 5.43 eV are HSE06's by our DFT code for the crystal's own cell, whose atoms were relaxed likewise, but on a k-mesh and with its symmetry kept. That narrowed the gap by 0.01 eV.", "A carrier is widely spread in the hybrid. Such an electron's level is less sure, and for interstitial 3d metals in Si has come out too shallow.", "At each structure's end our DFT code searched for a lower electronic state, with the net spin free. The atoms were held in that search, so it can miss a state that is lower only once they have moved. For the states that count it found none more than 0.03 eV lower.", "With r²SCAN, VASP also relaxed the states that are stable or nearly so in a larger supercell, of 190 atoms whose images lie 13.7 Å apart, and corrected them likewise. That changed their energies by +0.02 eV at +5, −0.06 eV at +4, −0.02 eV at +3, +0.01 eV at +2, −0.09 eV at +1 and −0.15 eV at 0. HSE06 wasn't run in that cell, and its energies at those charges are given the same changes. Any other charge takes the change of the nearest one that was repeated without a trapped carrier. Where its own electron is spread and not trapped, that state takes the change of the one without it.", "As the Fermi level rises through the gap, the defect's charge goes from +5 to +3, then +1, then 0. (+5/+3) lies 1.69 eV above the valence-band top and 3.73 eV below the conduction-band bottom. It takes more than one electron at once, but there the charge +4 lies 0.06 eV higher, so near that a negative U isn't shown. (+3/+1) lies 2.24 eV above the valence-band top and 3.18 eV below the conduction-band bottom. It takes more than one electron at once (negative U), and there the charge +2 lies 0.18 eV higher. (+1/0) lies 5.09 eV above the valence-band top and 0.34 eV below the conduction-band bottom. No negative state was found to be stable in the gap (but no starting structure put a second electron into the first one's distortion).", "Counting from the valence-band top, the study from r²SCAN's energies, in HSE06's gap of 5.44 eV on r²SCAN's structure, has (+5/+4) at 1.72 eV; (+4/+3) at 1.84 eV; (+3/+1) at 2.26 eV; (+1/0) at 4.98 eV. That study's energy at a charge of 0 isn't plain r²SCAN's, whose self-interaction tends to spread a carrier. The trapped electron's energy is taken from its orbital, as calculated in the same structure without that carrier. Not all of that study's levels are settled.", "At a charge of +3, it has 5 O at 2.02 to 2.45 Å, and one Li atom has moved 3.1 Å away from it. At a charge of +5, it has 6 O at 1.97 to 2.01 Å, and one Li atom has moved 3.1 Å away from it. At a charge of +1, it has 3 O at 2.17 Å, and one Li atom has moved 3.1 Å away from it. At a charge of 0, with one unpaired electron and 89% of the atoms' spin on eight Ta, it has 3 O at 2.19 Å, and one Li atom has moved 3.1 Å away from it.", "The defect's own relaxation in HSE06 gained 0.08 eV at +5, 0.06 eV at +4, 0.07 eV at +3, 0.04 eV at +2, 0.02 eV at +1 and 0.15 eV at 0. At a charge of 0 a carrier has a wide orbital, which in so small a cell gains up to 0.16 eV too much by exchange with itself, so it may be bound that much less. With self-interaction taken out, the study in r²SCAN traps an electron 0.46 eV from the conduction-band bottom, at a charge of 0. Methods can differ by half an eV or more on such a carrier, even on one structure.", "The following capture's numbers are only for information, and aren't settled, since one of its two states isn't counted as stable. At a charge of +3 the defect can capture an electron from the conduction-band bottom, which frees 3.00 eV. The atoms then move, by 11.8 amu^½ Å in mass-weighted distance, and give 1.49 eV to phonons, so the emission peaks at 1.51 eV. Of that relaxation, 0.36 eV is the correction for the cell's size, mostly for the ions' polarisation beyond it. The motion and its forces are only those within the cell. By the forces that set off that motion, the phonons' mean energy is 66 meV, and so the Huang–Rhys factor is 23. That makes the band 0.74 eV wide at half its height in the cold, and 0.80 eV at 300 K. The two states' parabolas cross 0.38 eV up, which is the classical barrier to capture without light. Any error in HSE06's gap passes into these energies. This capture is at the level (+3/+2), 2.43 eV above the valence-band top and 3.00 eV below the conduction-band bottom. That isn't among the levels above, since the state at a charge of +2 misses being stable by 0.18 eV where it comes nearest. In that state, with one unpaired electron and 54% of the atoms' spin on one Au, it has 3 O at 2.03 to 2.21 Å, and one Li atom has moved 3.1 Å away from it.", "Where Au has a partly filled d or f shell, its levels are less sure, since its starting structures and spins come from semilocal functionals, and a hybrid too can misplace such a shell. No run was made at a negative charge, since the search stops where PBEsol shows no level of the defect's own for more electrons, so such a state isn't ruled out. At a charge of +5 the correction for the cell's size is 0.7 eV. It takes the charge as a point, and hasn't been tested here at so high a charge, so what rests on that state is less sure than usual.", "In such a compound of Ta, HSE06's gap may be too wide as well as too narrow, and the levels' depths err with it.", "At a charge of +5, +3, +1 and 0 it has in effect taken one Li's site in the first supercell, so the atom without a site is the host's."], "on DD-RSH-CAM": ["Our DFT code then relaxed the perfect cell and eight of the defect's structures in DD-RSH-CAM, on the same lattice. The perfect cell's atoms moved by up to 0.04 Å, which gained 0.30 eV, and the defect's structures were given the same moves beforehand. The valence-band top and the gap of 6.54 eV are DD-RSH-CAM's by our DFT code for the crystal's own cell, whose atoms were relaxed likewise, but on a k-mesh and with its symmetry kept. That narrowed the gap by 0.01 eV. DD-RSH-CAM's share of exact exchange falls from 100% at short range to 22% at long range, which is the inverse of the crystal's electronic permittivity, and is half way between at 0.3 Å. Where a band edge is made of d levels whose shell isn't full, DD-RSH-CAM's gap can be far too wide: by 1 to 3 eV in the monoxides from MnO to NiO (Liu et al., 2020, J. Phys.: Condens. Matter 32, 015502). In our tests it is 0.7 eV too wide in TiO₂, whose shell is empty, and in LiCoO₂, whose cobalt has no moment, it is 6.5 eV where HSE06 gives 4.2.", "At each structure's end our DFT code searched for a lower electronic state, with the net spin free. The atoms were held in that search, so it can miss a state that is lower only once they have moved. For the states that count it found none more than 0.03 eV lower.", "With r²SCAN, VASP also relaxed the states that are stable or nearly so in a larger supercell, of 190 atoms whose images lie 13.7 Å apart, and corrected them likewise. That changed their energies by +0.02 eV at +5, −0.06 eV at +4, −0.02 eV at +3, +0.01 eV at +2, −0.09 eV at +1 and −0.15 eV at 0. DD-RSH-CAM wasn't run in that cell, and its energies at those charges are given the same changes. Any other charge takes the change of the nearest one that was repeated without a trapped carrier. Where its own electron is spread and not trapped, that state takes the change of the one without it.", "As the Fermi level rises through the gap, the defect's charge goes from +5 to +3, then +1, then 0. (+5/+3) lies 2.30 eV above the valence-band top and 4.24 eV below the conduction-band bottom. It takes more than one electron at once, but there the charge +4 lies 0.03 eV higher, so near that a negative U isn't shown. (+3/+1) lies 2.83 eV above the valence-band top and 3.71 eV below the conduction-band bottom. It takes more than one electron at once (negative U), and there the charge +2 lies 0.16 eV higher. (+1/0) lies 5.88 eV above the valence-band top and 0.66 eV below the conduction-band bottom. No negative state was found to be stable in the gap (but no starting structure put a second electron into the first one's distortion).", "Counting from the valence-band top, the study from r²SCAN's energies, in HSE06's gap of 5.4 eV, has (+5/+4) at 1.72 eV; (+4/+3) at 1.84 eV; (+3/+1) at 2.26 eV; (+1/0) at 4.98 eV. That puts (+5/+4) 3.71 eV, (+4/+3) 3.59 eV, (+3/+1) 3.18 eV and (+1/0) 0.46 eV below HSE06's conduction-band bottom. That study's energy at a charge of 0 isn't plain r²SCAN's, whose self-interaction tends to spread a carrier. The trapped electron's energy is taken from its orbital, as calculated in the same structure without that carrier. Not all of that study's levels are settled.", "At a charge of +3, it has 4 O at 2.01 Å, and one Li atom has moved 3.1 Å away from it. At a charge of +5, it has 6 O at 1.96 to 2.01 Å, and one Li atom has moved 3.1 Å away from it. At a charge of +1, it has 3 O at 2.19 Å, and one Li atom has moved 3.1 Å away from it. At a charge of 0, with one unpaired electron and 43% of the atoms' spin on one Ta, it has 3 O at 2.20 Å, and one Li atom has moved 3.1 Å away from it.", "The defect's own relaxation in DD-RSH-CAM gained 0.20 eV at +5, 0.16 eV at +4, 0.15 eV at +3, 0.08 eV at +2, 0.05 eV at +1 and 0.11 eV at 0. With self-interaction taken out, the study in r²SCAN traps an electron 0.46 eV from the conduction-band bottom, at a charge of 0. Methods can differ by half an eV or more on such a carrier, even on one structure.", "The following capture's numbers are only for information, and aren't settled, since one of its two states isn't counted as stable. At a charge of +3 the defect can capture an electron from the conduction-band bottom, which frees 3.56 eV. The atoms then move, by 11.7 amu^½ Å in mass-weighted distance, and give 1.64 eV to phonons, so the emission peaks at 1.92 eV. Of that relaxation, 0.36 eV is the correction for the cell's size, mostly for the ions' polarisation beyond it. The motion and its forces are only those within the cell. By the forces that set off that motion, the phonons' mean energy is 70 meV, and so the Huang–Rhys factor is 23. That makes the band 0.80 eV wide at half its height in the cold, and 0.85 eV at 300 K. The two states' parabolas cross 0.56 eV up, which is the classical barrier to capture without light. Any error in DD-RSH-CAM's gap passes into these energies. This capture is at the level (+3/+2), 2.99 eV above the valence-band top and 3.56 eV below the conduction-band bottom. That isn't among the levels above, since the state at a charge of +2 misses being stable by 0.16 eV where it comes nearest. In that state, with one unpaired electron and 55% of the atoms' spin on one Au, it has 3 O at 2.05 to 2.22 Å, and one Li atom has moved 3.1 Å away from it.", "Where Au has a partly filled d or f shell, its levels are less sure, since its starting structures and spins come from semilocal functionals, and a hybrid too can misplace such a shell. No run was made at a negative charge, since the search stops where PBEsol shows no level of the defect's own for more electrons, so such a state isn't ruled out. At a charge of +5 the correction for the cell's size is 0.6 eV. It takes the charge as a point, and hasn't been tested here at so high a charge, so what rests on that state is less sure than usual.", "At a charge of +5, +3, +1 and 0 it has in effect taken one Li's site in the first supercell, so the atom without a site is the host's."]}, "run_times": ["HSE06 single point, with a search for lower states, in our DFT code, 2 runs (80 to 81 atoms): 482 to 811 s each on 8 vCPUs (AMD EPYC, Intel Xeon).", "HSE06 relaxation, with a search for lower states, in our DFT code, 10 runs (80 to 81 atoms): 239 to 3,167 s each on 8 vCPUs (AMD EPYC, Intel Xeon).", "HSE06 band edges of the host in our DFT code (10 atoms): 16 s on 16 vCPUs (AMD EPYC).", "HSE06 relaxation of the host's own cell in our DFT code (10 atoms): 72 s on 8 vCPUs (Intel Xeon).", "HSE06 band edges of the host in our DFT code (10 atoms): 183 s on 8 vCPUs (Intel Xeon).", "DD-RSH-CAM single point, with a search for lower states, in our DFT code, 2 runs (80 to 81 atoms): 613 to 1,225 s each on 8 vCPUs (AMD EPYC, Intel Xeon).", "DD-RSH-CAM relaxation, with a search for lower states, in our DFT code, 10 runs (80 to 81 atoms): 610 to 4,595 s each on 8 vCPUs (AMD EPYC, Intel Xeon).", "DD-RSH-CAM band edges of the host in our DFT code (10 atoms): 32 s on 16 vCPUs (AMD EPYC).", "DD-RSH-CAM relaxation of the host's own cell in our DFT code (10 atoms): 115 s on 8 vCPUs (AMD EPYC).", "DD-RSH-CAM band edges of the host in our DFT code (10 atoms): 120 s on 8 vCPUs (AMD EPYC).", "HSE06 single point of a reference in our DFT code (1 atoms): 15 s on 8 vCPUs (AMD EPYC).", "r²SCAN single point, with a search for lower states, in our DFT code, 6 runs (80 to 81 atoms): 52 to 159 s each on 8 vCPUs (AMD EPYC, Intel Xeon).", "r²SCAN single point of a reference in our DFT code (1 atoms): 7 s on 8 vCPUs (Intel Xeon).", "G₀W₀ of the host in our DFT code (10 atoms): 7 s on 16 vCPUs (AMD EPYC).", "G₀W₀ of a doped supercell in our DFT code, 3 runs (81 atoms): 54 to 159 s each on 16 vCPUs (AMD EPYC, Intel Xeon)."]}